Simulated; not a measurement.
{"formula": "ScCrFe", "space_group": "C2/m", "property": "relaxed structure and formation energy", "method": {"name": "r²SCAN", "program": "dft", "known_error": "On magnetic metals in our tests, it missed measured formation enthalpies by 0.08 eV per atom and volumes by 2% on average. Its competing phases and elements may have used any of our builds. Put on one zero, their energies agreed within 0.13 meV per atom in nine of ten, but about one magnetic run in fifty ended in another state."}, "notes": ["A learned potential took the relaxation's first steps, and DFT finished it. No distortion of lower symmetry was looked for, except any that an order of spins or orbitals brings, so the crystal may be unstable against one.", "The hull is built from a list of measured and predicted phases of these elements, in the same method. Most of those were relaxed by a learned potential and then loosely by DFT, which in a few left the potential's cell as it was.", "In our tests the cohesive energies of 22 transition metals missed by 0.4 eV per atom on average, and a compound carries its elements' errors in proportion.", "The states at the Fermi level are averaged over about 0.1 eV.", "A label such as Cr1 counts that element's sites, in the structure's order.", "Our list of phases has no other structure of this formula, so none was compared.", "r²SCAN puts the magnetic metals Cr, Fe and Co too low in energy beside many of their compounds, so one that has been made can seem unstable, most of all where that element is among its competing phases. In our tests, the formation energies of CoSb, Co₂P, Zr₂Co, HfCo₂, FeGe, FeSi and Cr₃Si lay about 0.1 to 0.2 eV per atom above measured ones, but those of Pt's alloys with Cr or Fe (CrPt₃, FePt, FePt₃ and Fe₃Pt) lay about as far below.", "A non-collinear magnetic order, of which none was calculated, may be lower.", "r²SCAN can give a metal moments that are too large, or that the real one lacks, and can choose the wrong order.", "r²SCAN's large moments on Cr made several metals' volumes over 5% too large in our tests."], "values": {"formation_energy_eV_per_atom": 0.044, "energy_above_hull_meV_per_atom": 126, "cohesive_energy_eV_per_atom": 4.02, "band_gap_eV": 0.0, "states_at_fermi_level_per_eV_per_atom": 0.66, "unenhanced_sommerfeld_coefficient_mJ_per_K2_per_mol_of_atoms": 1.57, "density_g_per_cm3": 5.35, "volume_Å3_per_atom": 15.82, "magnetic_order": "ferrimagnetic", "kind_of_order_is_decided_in_this_method": true, "net_moment_μB_per_formula_unit": 1.64, "dimensions_of_bonding": 3, "is_polar": false, "nearest_neighbours_Å": {"Cr–Cr": 2.48, "Cr–Fe": 2.52, "Sc–Fe": 2.89}, "neighbours": {"Sc": "6 Fe (2 at 2.89, 2 at 3.00 and 2 at 3.08 Å), 6 Cr at 2.97 to 3.14 Å and 4 Sc (1 at 3.00, 2 at 3.17 and 1 at 3.21 Å)", "Cr1": "2 Cr at 2.48 Å, 4 Fe at 2.52 Å and 6 Sc (4 at 3.03 and 2 at 3.14 Å) [icosahedron]", "Cr2": "2 Cr at 2.48 Å, 4 Fe at 2.65 Å and 6 Sc (4 at 2.97 and 2 at 2.98 Å) [icosahedron]", "Fe": "4 Cr (2 at 2.52 and 2 at 2.65 Å), 2 Fe at 2.57 Å and 6 Sc (2 at 2.89, 2 at 3.00 and 2 at 3.08 Å) [icosahedron]"}, "lowest_mixture_of_other_formulas": [{"formula": "ScFe2", "space_group": "Fd-3m", "share_of_atoms": 0.5, "formation_energy_eV_per_atom": -0.164, "structure_is_from": "the Materials Project"}, {"formula": "Cr", "share_of_atoms": 0.333}, {"formula": "Sc", "share_of_atoms": 0.167}], "energy_above_that_mixture_meV_per_atom": 126}, "structure": {"cell": {"a": 8.657, "b": 5.135, "c": 4.969, "beta": 120.78}, "sites": [["Sc", "4i", 0.375, 0, 0.6248], ["Cr", "2a", 0, 0, 0], ["Cr", "2c", 0, 0, 0.5], ["Fe", "4e", 0.25, 0.25, 0]], "relaxed_in": "r²SCAN", "before_relaxation": {"source": "a calculated one from the Alexandria database", "space_group": "Imma", "cell": {"a": 4.794, "b": 5.081, "c": 7.025}, "sites": [["Sc", "4e", 0, 0.25, 0.6242], ["Cr", "4c", 0.25, 0.25, 0.25], ["Fe", "4a", 0, 0, 0]]}}, "notes_on_the_results": {"notes": ["The crystal's relaxation began in space group Imma with 6 atoms in the primitive cell, and didn't keep that symmetry.", "The formation energy is relative to hcp Sc (ferromagnetic in r²SCAN, unlike the real metal; the moments lower that metal by about 40 meV per Sc atom), antiferromagnetic bcc Cr and ferromagnetic bcc Fe."]}, "run_times": {"relaxation_and_ground_state": ["The learned potential PET-OMat, first guess at the structure, which DFT may not use (6 atoms): 12 s on 4 vCPUs (AMD EPYC).", "r²SCAN single point, 3 runs (6 atoms, spin-polarised): from 23 s (480 k-points, light settings) to 39 s (8×8×8 k-mesh, light settings) on 4 vCPUs (AMD EPYC), summing to 87 s.", "r²SCAN relaxation, 6 runs (6 atoms, spin-polarised): from 11 s (384 k-points, 4 steps) to 21 s (432 k-points, 7 steps) on 16 vCPUs (AMD EPYC), summing to 1.7 min.", "r²SCAN single point, 10 runs (6 atoms): from 8 s (8×8×8 k-mesh, light settings) to 35 s (8×8×8 k-mesh, spin-polarised, light settings) on 4 vCPUs (AMD EPYC), summing to 3.0 min.", "r²SCAN single point, 18 runs (spin-polarised): from 10 s (6 atoms, 8×8×8 k-mesh, light settings) to 25 s (12 atoms, 256 k-points, light settings) on 16 vCPUs (AMD EPYC), summing to 4.9 min.", "r²SCAN single point with band energies (6 atoms, 10×10×10 k-mesh, bands at 629 k-points, spin-polarised): 26 s on 16 vCPUs (AMD EPYC).", "Together these used 2.2 vCPU-hours."]}}